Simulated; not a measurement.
{"series": "Ions by the loss of Cp from MCp(C2H4)(CO), in the gas", "what_changes": "the central atom, M", "about": "These values are gathered from the members' own records, and the series may have further members that aren't given here. A pair of members is compared in the methods that have both. The methods disagree on it if two put it in opposite orders, each by more than any stated margin, and it's otherwise too close to tell if one is within that margin. Signs are counted likewise. A percentage is null where the mean size is within the margin. Agreement between methods doesn't show that they're right.", "quantities": [{"quantity": "the threshold at 0 K of dissociative attachment, with the electron on what is lost, in eV", "methods_and_checks": ["A threshold is the least energy that an electron has to bring for the parts at rest, with no barrier or resonance calculated, and a negative one means that the step gives out energy. Single points in PySCF, in a triple-zeta basis with diffuse functions (quadruple zeta for CCSD(T)), on ωB97X-D3(BJ) structures, with a shared spin–orbit shift and, unless the value is vertical, zero-point energy. A member may never have been made. Each ion has the lowest form that any start reached. Other isomers weren't searched for, and may lie lower. Thresholds of attachment aren't checked against measurements."], "members": [{"member": "e⁻ + RhCp(C2H4)(CO) → Rh(C2H4)(CO) + Cp⁻", "ωB97M-V": 1.73, "PBE0-D3(BJ)": 1.77, "r²SCAN-D4": 1.9, "B2GP-PLYP-D3(BJ)": 2.13}, {"member": "e⁻ + IrCp(C2H4)(CO) → Ir(C2H4)(CO) + Cp⁻", "ωB97M-V": 2.3, "PBE0-D3(BJ)": 2.43, "r²SCAN-D4": 2.37, "B2GP-PLYP-D3(BJ)": 2.59}], "agreement": {"margin": 0.05, "all methods": {"on_each_member's_sign": {"agree": 2, "disagree": 0}, "on_each_pair's_order": {"agree": 1, "disagree": 0}}, "PBE0-D3(BJ) against ωB97M-V": {"on_each_member's_sign": {"agree": 2, "disagree": 0}, "on_each_pair's_order": {"agree": 1, "disagree": 0}, "mean_difference": 0.085, "mean_absolute_difference_as_percent_of_the_mean_size": 4.2, "mean_absolute_difference_in_changes_between_members_as_percent_of_their_mean_size": 15.8}, "r²SCAN-D4 against ωB97M-V": {"on_each_member's_sign": {"agree": 2, "disagree": 0}, "on_each_pair's_order": {"agree": 1, "disagree": 0}, "mean_difference": 0.12, "mean_absolute_difference_as_percent_of_the_mean_size": 6.0, "mean_absolute_difference_in_changes_between_members_as_percent_of_their_mean_size": 17.5}, "B2GP-PLYP-D3(BJ) against ωB97M-V": {"on_each_member's_sign": {"agree": 2, "disagree": 0}, "on_each_pair's_order": {"agree": 1, "disagree": 0}, "mean_difference": 0.345, "mean_absolute_difference_as_percent_of_the_mean_size": 17.1, "mean_absolute_difference_in_changes_between_members_as_percent_of_their_mean_size": 19.3}}}, {"quantity": "the threshold at 0 K of dissociative ionisation, in eV", "methods_and_checks": ["A threshold is the least energy that an electron has to bring for the parts at rest, with no barrier or resonance calculated, and a negative one means that the step gives out energy. Single points in PySCF, in a triple-zeta basis with diffuse functions (quadruple zeta for CCSD(T)), on ωB97X-D3(BJ) structures, with a shared spin–orbit shift and, unless the value is vertical, zero-point energy. A member may never have been made. Each ion has the lowest form that any start reached. Other isomers weren't searched for, and may lie lower. The check that follows covers only the members that are marked as within it. On 16 measured thresholds of dissociative ionisation (of halomethanes, three hydrides and three carbonyls), ωB97M-V is off by a mean of 0.25 eV (2.1%), which passes the limit of 3% that was set beforehand, as do its trends."], "members": [{"member": "e⁻ + RhCp(C2H4)(CO) → Rh(C2H4)(CO)⁺ + Cp + 2 e⁻", "note": "The triplet of Rh(C2H4)(CO)⁺ lies too close to its singlet to be sure of its spin.", "ωB97M-V": 10.76, "PBE0-D3(BJ)": 10.81, "r²SCAN-D4": 10.89, "B2GP-PLYP-D3(BJ)": 11.29}, {"member": "e⁻ + IrCp(C2H4)(CO) → Ir(C2H4)(CO)⁺ + Cp + 2 e⁻", "ωB97M-V": 11.85, "PBE0-D3(BJ)": 11.81, "r²SCAN-D4": 11.74, "B2GP-PLYP-D3(BJ)": 12.11}], "agreement": {"margin": 0.05, "all methods": {"on_each_member's_sign": {"agree": 2, "disagree": 0}, "on_each_pair's_order": {"agree": 1, "disagree": 0}}, "PBE0-D3(BJ) against ωB97M-V": {"on_each_member's_sign": {"agree": 2, "disagree": 0}, "on_each_pair's_order": {"agree": 1, "disagree": 0}, "mean_difference": 0.005, "mean_absolute_difference_as_percent_of_the_mean_size": 0.4, "mean_absolute_difference_in_changes_between_members_as_percent_of_their_mean_size": 8.3}, "r²SCAN-D4 against ωB97M-V": {"on_each_member's_sign": {"agree": 2, "disagree": 0}, "on_each_pair's_order": {"agree": 1, "disagree": 0}, "mean_difference": 0.01, "mean_absolute_difference_as_percent_of_the_mean_size": 1.1, "mean_absolute_difference_in_changes_between_members_as_percent_of_their_mean_size": 22.0}, "B2GP-PLYP-D3(BJ) against ωB97M-V": {"on_each_member's_sign": {"agree": 2, "disagree": 0}, "on_each_pair's_order": {"agree": 1, "disagree": 0}, "mean_difference": 0.395, "mean_absolute_difference_as_percent_of_the_mean_size": 3.5, "mean_absolute_difference_in_changes_between_members_as_percent_of_their_mean_size": 24.8}}}, {"quantity": "the threshold at 0 K of dissociative attachment, with the electron on what remains, in eV", "methods_and_checks": ["A threshold is the least energy that an electron has to bring for the parts at rest, with no barrier or resonance calculated, and a negative one means that the step gives out energy. Single points in PySCF, in a triple-zeta basis with diffuse functions (quadruple zeta for CCSD(T)), on ωB97X-D3(BJ) structures, with a shared spin–orbit shift and, unless the value is vertical, zero-point energy. A member may never have been made. Each ion has the lowest form that any start reached. Other isomers weren't searched for, and may lie lower. Thresholds of attachment aren't checked against measurements."], "members": [{"member": "e⁻ + RhCp(C2H4)(CO) → Rh(C2H4)(CO)⁻ + Cp", "ωB97M-V": 2.13, "PBE0-D3(BJ)": 2.0, "r²SCAN-D4": 1.89, "B2GP-PLYP-D3(BJ)": 1.97}, {"member": "e⁻ + IrCp(C2H4)(CO) → Ir(C2H4)(CO)⁻ + Cp", "ωB97M-V": 2.68, "PBE0-D3(BJ)": 2.51, "r²SCAN-D4": 2.29, "B2GP-PLYP-D3(BJ)": 2.51}], "agreement": {"margin": 0.05, "all methods": {"on_each_member's_sign": {"agree": 2, "disagree": 0}, "on_each_pair's_order": {"agree": 1, "disagree": 0}}, "PBE0-D3(BJ) against ωB97M-V": {"on_each_member's_sign": {"agree": 2, "disagree": 0}, "on_each_pair's_order": {"agree": 1, "disagree": 0}, "mean_difference": -0.15, "mean_absolute_difference_as_percent_of_the_mean_size": 6.2, "mean_absolute_difference_in_changes_between_members_as_percent_of_their_mean_size": 7.3}, "r²SCAN-D4 against ωB97M-V": {"on_each_member's_sign": {"agree": 2, "disagree": 0}, "on_each_pair's_order": {"agree": 1, "disagree": 0}, "mean_difference": -0.315, "mean_absolute_difference_as_percent_of_the_mean_size": 13.1, "mean_absolute_difference_in_changes_between_members_as_percent_of_their_mean_size": 27.3}, "B2GP-PLYP-D3(BJ) against ωB97M-V": {"on_each_member's_sign": {"agree": 2, "disagree": 0}, "on_each_pair's_order": {"agree": 1, "disagree": 0}, "mean_difference": -0.165, "mean_absolute_difference_as_percent_of_the_mean_size": 6.9, "mean_absolute_difference_in_changes_between_members_as_percent_of_their_mean_size": 1.8}}}]}